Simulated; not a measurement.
{"formula": "Sr2Sn3", "space_group": "Immm", "property": "Bader charges", "method": {"name": "r²SCAN, with Bader's analysis of the density", "program": "our DFT code", "known_error": "In our tests on over 100 crystals, our DFT code's and VASP's mean charges of an element differed by 0.01 e in the median, and by about 0.3 e at most, in perchlorates, where our DFT code's match a calculation with all the electrons."}, "notes": ["Sites are numbered by element in the order of the structure's list, and are given only where an element's atoms differ by 0.05 e or more.", "A Bader charge is not an oxidation state: in a salt it's usually smaller, and in an alloy it also counts how the atoms share the space.", "Our own script averages the atoms' charges, and gives any maximum of the density on a bond between two like atoms of a non-metal or metalloid to those atoms.", "Electrons between the atoms, as in an electride, count as an atom's unless the density has a maximum there.", "The values leave out spin–orbit coupling."], "structure": {"cell": {"a": 4.652, "b": 6.994, "c": 10.084}, "sites": [["Sr", "4i", 0, 0, 0.2825], ["Sn", "2b", 0, 0.5, 0.5], ["Sn", "4g", 0, 0.2888, 0]], "relaxed_in": "r²SCAN", "starting_structure": "a calculated one from the Alexandria database"}, "values": {"mean_charges_e": {"Sr": 1.35, "Sn": -0.9}, "charges_of_unlike_sites_e": {"Sn1": -0.61, "Sn2": -1.05}, "mean_basin_volumes_Å3": {"Sr": 22.0, "Sn": 40.0}}, "ground_state": {"method": "r²SCAN", "program": "our DFT code", "energy_above_hull_meV_per_atom": 81, "magnetic_order": "none"}, "notes_on_the_results": {"notes": ["The remaining notes are on the crystal's structure and ground state.", "Another structure of this formula, one built by analogy in space group P4/mbm, lies 27 meV per atom below the crystal."]}, "run_times": {"this_property": ["Our DFT code, r²SCAN single point with Bader charges (5 atoms, 576 k-points): 10 s on 4 vCPUs (AMD EPYC)."]}}